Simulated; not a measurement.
{"formula": "Cs5Nb2S4Cl9", "space_group": "Immm", "property": "lattice thermal conductivity", "of": {"temperature_K": 300}, "method": {"name": "the phonons' Boltzmann equation with three-phonon, four-phonon and isotope scattering, and wave-like tunnelling between branches, on forces from r²SCAN+rVV10", "program": "The DFT code, phono3py 4.13 and FourPhonon 1.3, with our own scripts for the force constants", "known_error": "In our test of r²SCAN near 300 K on 44 crystals that are bonded in three dimensions, it lay typically 13% above single crystals' measured values and 50% above polycrystals', and one in ten was off by a factor of 2."}, "notes": ["The crystal is taken as perfectly ordered, and any mixing of its elements on one kind of site, as in a solid solution, would usually lower the conductivity, and greatly if their masses differ widely.", "The conductivity is a mean over directions, for the perfect lattice as it is at 0 K, whether or not that survives to this temperature.", "The force constants were fitted to the forces in 70 randomly displaced supercells, with Born charges found by perturbation theory with r²SCAN.", "The strongest bonds set the cubic forces' share, which says little of a loosely held atom.", "The carriers' medians are weighted by the heat that each mode carries, and that of the free path needn't be the product of the other two. These medians follow whichever modes still carry the heat, so more scattering can raise them.", "Branches are counted from the lowest at each wavevector.", "The phonons' mesh has 378 wavevectors, and a listed mode's share of the heat is that of all its equivalent wavevectors together. The modes nearest Γ also stand for the longer waves that the mesh misses, so their shares, and those of the lowest frequencies, depend on the mesh.", "Tunnelling between branches is in the conductivity, and is left out of the shares of the heat and of the medians.", "An element's sites are numbered in the order in which the structure lists them.", "Wavevectors q are in the reciprocal axes of the conventional cell.", "The remaining notes are on the crystal's structure and ground state.", "The gap in r²SCAN+rVV10 is typically 20 to 30% too narrow, by our tests."], "structure": {"cell": {"a": 7.167, "b": 10.336, "c": 16.25}, "sites": [["Cs", "2a", 0, 0, 0], ["Cs", "8l", 0, 0.2798, 0.3369], ["Nb", "4j", 0.5, 0, 0.4106], ["S", "8n", 0.2475, 0.4029, 0], ["Cl", "2b", 0, 0.5, 0.5], ["Cl", "8l", 0, 0.254, 0.1295], ["Cl", "8m", 0.2596, 0, 0.2962]], "relaxed_in": "r²SCAN+rVV10", "starting_structure": "a calculated one from the Materials Project"}, "values": {"conductivity_W_per_m_K": 0.66, "conductivity_by_axis_W_per_m_K": {"a": 0.74, "b": 0.55, "c": 0.68}, "isotopically_pure_conductivity_W_per_m_K": 0.66, "conductivity_in_100_nm_grains_W_per_m_K": 0.54, "conductivity_by_axis_within_one_100_nm_grain_W_per_m_K": {"a": 0.62, "b": 0.44, "c": 0.55}, "frequency_below_which_heat_is_carried_in_100_nm_grains_cm-1": {"50%": 26, "90%": 67}, "percent_of_heat_by_the_lowest_three_branches_in_100_nm_grains": 69, "lattice_thermal_diffusivity_mm2_per_s": 0.51, "isochoric_heat_capacity_MJ_per_m3_K": 1.28, "heat_carriers": {"median_free_path_nm": 16, "median_speed_km_per_s": 1.5, "median_lifetime_ps": 10, "percent_of_heat_capacity_that_carries_half_the_heat": 0.85}, "frequency_below_which_heat_is_carried_cm-1": {"50%": 24, "90%": 56}, "percent_of_heat_by_frequency_cm-1": {"0 to 20": 35, "20 to 40": 46, "40 to 60": 10, "60 to 80": 3, "80 to 100": 1, "100 to 120": 0, "120 to 140": 0, "over 140": 5}, "percent_of_heat_by_branch": {"1": 24, "2": 25, "3": 25, "4": 4, "5": 5, "6": 3, "7 to 60": 14}, "modes_that_carry_the_most_heat": [{"branch": 3, "at": "q = (0, 1/7, 0)", "equivalent_wavevectors": 2, "frequency_cm-1": 13, "speed_km_per_s": 2.7, "lifetime_ps": 52, "percent_of_heat": 3.4}, {"branch": 3, "at": "q = (0, 0, 1/3)", "equivalent_wavevectors": 2, "frequency_cm-1": 21, "speed_km_per_s": 2.9, "lifetime_ps": 23, "percent_of_heat": 2.9}, {"branch": 3, "at": "q = (1/9, 1/7, 1/3)", "equivalent_wavevectors": 8, "frequency_cm-1": 28, "speed_km_per_s": 2.6, "lifetime_ps": 11, "percent_of_heat": 2.8}, {"branch": 1, "at": "q = (1/9, 1/7, 1/3)", "equivalent_wavevectors": 8, "frequency_cm-1": 14, "speed_km_per_s": 1.6, "lifetime_ps": 27, "percent_of_heat": 2.5}, {"branch": 3, "at": "q = (1/9, 1/7, 0)", "equivalent_wavevectors": 4, "frequency_cm-1": 19, "speed_km_per_s": 2.6, "lifetime_ps": 20, "percent_of_heat": 2.5}, {"branch": 3, "at": "q = (1/9, 0, 1/3)", "equivalent_wavevectors": 4, "frequency_cm-1": 23, "speed_km_per_s": 2.5, "lifetime_ps": 16, "percent_of_heat": 2.3}, {"branch": 2, "at": "q = (0, 1/7, 1/3)", "equivalent_wavevectors": 4, "frequency_cm-1": 12, "speed_km_per_s": 1.7, "lifetime_ps": 34, "percent_of_heat": 2.2}, {"branch": 3, "at": "q = (1/9, 0, 0)", "equivalent_wavevectors": 2, "frequency_cm-1": 16, "speed_km_per_s": 2.9, "lifetime_ps": 23, "percent_of_heat": 2.1}], "heat_capacity_weighted_anharmonic_linewidth_percent_of_frequency": 3.9, "cubic_forces_at_classical_thermal_displacements_percent_of_harmonic": 20, "four_phonon_percent_of_heat_carrying_phonons_scattering": 11, "tunnelling_percent_of_conductivity": 15}, "ground_state": {"method": "r²SCAN+rVV10", "program": "dft", "energy_above_hull_meV_per_atom": 0, "magnetic_order": "none"}, "notes_on_the_results": {"notes": ["The conductivity would be 12% higher without four-phonon scattering, and 1% higher in the relaxation-time approximation.", "Our own correction for the longest sound waves, which phono3py's mesh samples poorly, gives 12% of the conductivity.", "The grains' walls are taken to scatter every phonon. The conductivity in grains includes 0.10 W/(m K) of tunnelling, which was calculated again with the walls' scattering added to the modes' widths. The values by axis within one grain include tunnelling.", "Tunnelling isn't calculated again for the mean values without four-phonon scattering and with one isotope of each element, but is held at 0.10 W/(m K).", "By the fitted force constants, the lowest optical mode at Γ is 28 cm⁻¹, moving the atoms mostly along a, with 76% of its kinetic energy on Cs (74% on Cs1) and 17% on Cl (12% on Cl1); and the lowest mode of the waves that double the cell, at q = (0, 1/2, 1/2), is 21 cm⁻¹, with 36% of its kinetic energy on Cs (36% on Cs2), 23% on Cl (14% on Cl2), 21% on S and 21% on Nb. Under 40 cm⁻¹ the fit can be off by tens of cm⁻¹, and can hide a weak instability. A mode can be low because its atoms are heavy, so these shares needn't show which atom is held most loosely.", "A separate calculation of its harmonic spectrum, by frozen waves, found no imaginary mode at its own wavevectors."]}, "run_times": {"this_property": ["Drawing of randomly displaced supercells: 2 s on 4 vCPUs (Intel Xeon).", "r²SCAN+rVV10 single point, 74 runs: from 12 s (60 atoms, 4 k-points) to 60 s (100 atoms, 2×2×2 k-mesh) on 16 vCPUs, summing to 29 min.", "r²SCAN DFPT permittivity and Born charges with their ground state (20 atoms, 24 k-points, further k-points of its own for the field's response): 22 s on 16 vCPUs (AMD EPYC).", "phono3py and FourPhonon, phonon Boltzmann transport with three-phonon scattering and randomly sampled four-phonon processes, after a fit of force constants to given forces (20 atoms, 378 three-phonon q-points): 4.1 min on 16 vCPUs (Intel Xeon).", "Together these used 8.9 vCPU-hours."]}}